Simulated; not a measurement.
{"formula": "La3SbO3", "space_group": "C2/m", "property": "point defect", "of": {"defect": "Cr on La's site", "site_is_one_of": [["La", "4i", 0.1192, 0, 0.4442], ["La", "4i", 0.1279, 0, 0.8989], ["La", "4i", 0.3462, 0, 0.7933]]}, "method": {"name": "r²SCAN supercell at one k-point, searched from several starting structures in PBEsol, corrected for its size, and set against HSE06's band edges", "program": "VASP 6.6.1, with our DFT code for the band edges and the permittivity, and pydefect 0.10.1 for the correction", "known_error": "Twenty-nine levels of Ti to Cu, nearly all in tetrahedral semiconductors, were 0.2 eV from measured ones on average, but both in gaps of over 3.5 eV were 0.8 too high; formation energies were 0.5 eV off for Schottky and Frenkel pairs, nearly all in halides, and a like calculation of neutral oxygen vacancies was 0.8 eV off."}, "notes": ["Charges from +3 to −3 were calculated, in a supercell of 70 atoms whose images lie 12.4 Å apart. There, at one mean-value k-point, away from Γ, VASP relaxed 40 defect structures with PBEsol, and then, with r²SCAN, the best at each charge that the defect held. A relaxation stops, often at its first step in the second functional, once it is predicted to gain under 4 meV more in the first or 8 meV in the second, and that gain is counted. One that runs out of steps may have up to 50 meV left. The size correction (after Kumagai and Oba) uses a static permittivity of 23 to 31 by axis.", "The band edges are HSE06's, by our DFT code, 1.3 eV apart. Aligned by the mean electrostatic potential, HSE06's valence-band top lies 0.09 eV below r²SCAN's, and its conduction-band bottom 0.21 eV above r²SCAN's, whose gap is 0.99 eV with the supercell's settings. These values leave out spin–orbit coupling, which narrows the ground state's gap by 0.03 eV. Unless it is said below, a deep level stays put while those edges move, so its depth changes by that edge's shift.", "Only the nearest neighbours are listed, so longer bonds may be left out."], "values": {"stable_charges": null, "transition_levels": null, "formation_energy_with_fermi_level_at_valence_band_top_eV": null, "formation_energy_with_fermi_level_in_mid_gap_eV": null}, "structure": {"cell": {"a": 13.893, "b": 4.123, "c": 12.379, "beta": 118.66}, "sites": [["La", "4i", 0.1192, 0, 0.4442], ["La", "4i", 0.1279, 0, 0.8989], ["La", "4i", 0.3462, 0, 0.7933], ["Sb", "4i", 0.377, 0, 0.317], ["O", "4i", 0.064, 0, 0.2024], ["O", "4i", 0.3104, 0, 0.589], ["O", "4i", 0.3392, 0, 0.9883]], "relaxed_in": "r²SCAN", "starting_structure": "a measured one from the Crystallography Open Database"}, "ground_state": {"method": "r²SCAN", "program": "our DFT code", "energy_above_hull_meV_per_atom": 0, "magnetic_order": "none"}, "notes_on_the_results": {"notes": ["The defect's levels aren't settled, since at a charge of +3, +2, +1, 0, −1, −2 and −3 a run didn't finish or didn't settle.", "The study goes on without counting those runs of the defect, so none of the numbers below is settled. That leaves no calculated state at a charge of +2, +1 and 0, though one there may be stable. It may lie far lower, so any formation energy below may be far too high, and any charge beyond those that were calculated is a guess. As the Fermi level rises through the gap, the defect's charge goes from 0 to −1, then −2. (0/−1) isn't settled: at a charge of 0, a state that holds its hole may be missing. (−1/−2) lies 0.07 eV above the valence-band top and 1.23 eV below the conduction-band bottom. It isn't known whether the defect can turn positive.", "At a charge of −1, with four unpaired electrons and 91% of the atoms' spin on one Cr, it has 4 Sb at 2.95 Å, 1 La at 3.11 Å and 3 O at 3.40 to 3.45 Å, where La had 4 O at 2.39 to 2.71 Å (of which 1 O is now 4.50 Å away), and lies 1.2 Å off the site, and one O atom has moved 1.0 Å away from the defect's site. At a charge of −2, with five unpaired electrons and 91% of the atoms' spin on one Cr, it has 3 O at 2.04 to 2.06 Å, where La had 4 O at 2.39 to 2.71 Å (of which 1 O is now 3.70 Å away), and lies 0.9 Å off the site, and one O atom has moved 1.4 Å away from the defect's site.", "Formation energy, not settled: 2.39 eV with the Fermi level in mid-gap (3.61 eV or less at the valence-band top and 1.09 eV at the conduction-band bottom), under the conditions of growth that favour the defect most, with chemical potentials, counted from the elements at 0 K, of 0.00 eV for Cr and −1.88 eV for La, in equilibrium with elemental Cr, solid La₂O₃ from the Materials Project and solid La₂SbO₂ from our own calculations.", "At a charge of +3, +2, +1, 0, −1, −2 and −3 at least one starting structure didn't settle, or rearranged the whole cell, and is left out. It didn't settle on every site, so a lower one may have been missed. Where Cr has a partly filled d or f shell, its levels are less sure, since r²SCAN misplaces such a shell. Much of the conduction-band bottom lies on La, whose 4f levels r²SCAN misplaces, so the defect's levels are less sure than usual.", "These further numbers aren't settled. States at a charge of +1 and 0 aren't counted, since some of the charge is in a band. If they are counted, then by r²SCAN's own states, at +3, +2, +1, 0, −1, −2 and −3, (+1/0) lies 0.01 eV above the valence-band top, (0/−2) lies 0.26 eV above the valence-band top and the metastable (0/−1) lies 0.44 eV above the valence-band top. A carrier in a wide orbital is counted from its band edge there, and moves with it from r²SCAN to HSE06. The energy of so spread a hole depends on the cell. At its one k-point, the perfect crystal's highest filled level lies 0.04 eV below the valence-band top.", "The remaining notes are on the crystal's structure and ground state.", "At its size, the gap in r²SCAN is typically 20 to 40% too narrow, by our tests, and can be under half the real one."]}, "run_times": {"this_property": ["Our DFT code, HSE06 single point with band energies (14 atoms, 54 k-points, bands at 4 k-points): 6.5 min on 16 vCPUs (AMD EPYC).", "Our DFT code, r²SCAN single point with band energies (14 atoms, 100 k-points, bands at 4 k-points): 23 s on 4 vCPUs (AMD EPYC).", "Our DFT code, r²SCAN DFPT Γ-point phonons, permittivity and Born charges with their ground state (14 atoms, 80 k-points, 405-point k-mesh for the density and further k-points of its own for the field's response): 3.0 min on 16 vCPUs (AMD EPYC).", "pydefect, finite-size charge corrections, 21 runs: 2 to 4 s each on 4 vCPUs (AMD EPYC), summing to 55 s.", "Its runs, timed or not, include those on the perfect crystal, and any on an element, but not those behind its hull of competing phases."]}}